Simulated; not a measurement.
{"formula": "Co5Ir4", "space_group": "I4/mmm", "property": "magnetic moments under pressure", "method": {"name": "r²SCAN, from cells of slightly less and more volume with the shape and atoms relaxed, at 0 K", "program": "dft", "known_error": "In our tests of r²SCAN on three strongly magnetic metals, the net moment's fall with pressure was within 12% of the measured one in two of them, but three times too small in YFe₂, and in 29 crystals whose d ln m/d ln V was 1 or more, another meta-GGA found no magnetic order in half, and typically differed by a factor of two in the rest."}, "notes": ["The values leave out spin–orbit coupling.", "The remaining notes are on the crystal's structure and ground state.", "r²SCAN puts the magnetic metals Cr, Fe and Co too low in energy beside many of their compounds, so one that has been made can seem unstable, most of all where that element is among its competing phases.", "r²SCAN can give a metal moments that are too large, or that the real one lacks, and can choose the wrong order."], "values": {"log_moment_slope_with_log_volume": 1.34, "hydrostatic_bulk_modulus_GPa": 268}, "structure": {"cell": {"a": 7.821, "c": 3.67}, "sites": [["Co", "2a", 0, 0, 0], ["Co", "8i", 0.3422, 0, 0], ["Ir", "8h", 0.3339, 0.3339, 0]], "relaxed_in": "r²SCAN", "starting_structure": "a calculated one from the Alexandria database"}, "ground_state": {"method": "r²SCAN", "program": "dft", "energy_above_hull_meV_per_atom": 75, "magnetic_order": "ferromagnetic"}, "notes_on_the_results": {"notes": ["With 2% less and more volume (steps of 0.02 in ln V), and the shape and atoms relaxed, in the same magnetic order, the pressure changes by +5.65 and −5.06 GPa, which is a bulk modulus of 268 GPa. Each 1% of volume changes a by 0.32% and c by 0.35%.", "The integral of the spin density's size, which is 1.27 μB per atom, changes by −2.53% when squeezed and by +2.82% when stretched, so d ln m/d ln V is 1.34. The net moment changes by −0.265 and +0.308 μB per formula unit."]}, "run_times": {"this_property": ["r²SCAN relaxation in a fixed cell, 5 runs (9 atoms, 1,029 k-points, spin-polarised): from 26 s (2 steps) to 40 s (4 steps) on 16 vCPUs (AMD EPYC), summing to 2.8 min."]}}